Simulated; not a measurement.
{"material": "Ge/GaAs₀.₀₆₂₅P₀.₈₁₂₅Sb₀.₁₂₅ on Ge(110)", "family": "junctions between semiconductors of different families", "design": {"substrate": "Ge", "face": "110", "first": "Ge", "second": "GaAs0.0625P0.8125Sb0.125"}, "junction": "Ge/GaAs₀.₀₆₂₅P₀.₈₁₂₅Sb₀.₁₂₅ on Ge(110)", "substrate": "Ge", "face": "110", "method": "VASP. Each layer is strained to the substrate's lattice and relaxed in r²SCAN+rVV10. Its band edges are HSE06's, plus the shift that spin–orbit coupling gives the valence edge in r²SCAN. A superlattice of the two, relaxed in r²SCAN, lines them up. An alloy's conduction edge is the centre of its lowest unfolded valley. Its valence edge comes from the centre of its cell's three top levels, split again by the standard three-band formula, with its parents' calculated splitting under this strain and the cell's own strength of spin–orbit coupling.", "check_against_measurements": {"summary": "Against 14 measured junctions between families, the barrier for holes missed by 0.38 eV on average and by up to 0.75. Ten have germanium or its tin alloy as one side, six of them from one laboratory, and all ten steps came out too large in size. Only two join a III–V to a II–VI, and both came out about 0.2 eV too small. The other two, with silicon and copper chloride, came out 0.6 eV too small, and silicon-rich layers were left out of these rules after that was seen. Ten were measured on (001), where the offset depends on the interface's make-up, and all were calculated on (110). Barriers for electrons missed by 0.34 on average, their changes were no better than predicting none, and the gaps weren't scored.", "properties": {"barrier for holes": {"bar": "missed, with values 0.38 eV off on average against a bar of 0.34, though its error in a change is 0.17 where predicting no change has 0.49", "least_change_taken_as_resolved": "0.65 eV"}}, "failed": {"barrier for electrons": "an error in a change of 0.34 eV, against a bar of 0.17 and 0.33 for predicting no change"}}, "limits": "The atoms are at rest and the interfaces abrupt. Each layer is taken as coherent and uniform, whether or not it could be grown so. This method's gaps are mostly too small, by up to about 0.3 eV in cubic III–V compounds, 0.5 in cubic II–VI ones and 0.9 in ZnO, so it can close a narrow gap that is really open. Real interfaces between families mix and dope each other, which is left out. Against the centre of the top levels in cells of 256 atoms, in r²SCAN without spin–orbit coupling, an alloy's valence edge was mostly within 0.04 eV, but up to 0.12 too low in alloys of very unlike anions, whose highest, partly localised level lay up to 0.18 above it. The small cell also mixes the valleys, so the conduction edge can lie 0.3 eV above the cell's lowest level, and is then uncertain by about 0.1.", "definition": "A barrier is the step in energy that a carrier meets in passing from the first layer into the second, as the mean of the superlattice's two interfaces. For electrons it is the second layer's conduction edge less the first's, and for holes the first layer's valence edge less the second's.", "barriers_eV": {"HSE06": {"electrons": 0.223, "holes": 0.587}, "HSE06 with spin–orbit coupling": {"electrons": 0.223, "holes": 0.64}}, "alignment_as_calculated": "of type I, with both carriers in the first layer, though its smaller barrier is near enough to zero for the method's error to change the type", "first_layer": {"material": "Ge", "cell": "four atoms", "unstrained_a_by_Vegards_law_A": 5.65, "mean_strain_in_plane_percent": 0.0, "strain_along_growth_axis_percent": -0.0, "mean_tensile_stress_in_plane_GPa": -0.1, "mean_bond_lengths_A": {"Ge–Ge": 2.447}, "band_gap_eV": {"HSE06": 0.812, "HSE06 with spin–orbit coupling": 0.716}, "HSE06_valleys_above_conduction_edge_eV": {"L": [-0.0, -0.0, 0.0, 0.0], "Γ": [0.09], "Δ": [0.24, 0.24, 0.24], "X": [0.44, 0.44, 0.44]}, "r2SCAN_splitting_of_top_two_valence_bands_eV": 0.0, "structure_before_relaxing": {"cell_A": [[3.995, 0.0, 0.0], [0.0, 5.65, 0.0], [0.0, 0.0, 3.995]], "symbols": ["Ge", "Ge", "Ge", "Ge"], "positions_A": [[0.0, 0.0, 0.999], [0.0, 1.412, 2.996], [1.998, 2.825, 2.996], [1.998, 4.238, 0.999]]}, "structure_after_relaxing": {"cell_A": [[3.995, 0.0, 0.0], [0.0, 5.65, 0.0], [0.0, 0.0, 3.995]], "symbols": ["Ge", "Ge", "Ge", "Ge"], "positions_A": [[0.0, 0.0, 0.999], [0.0, 1.412, 2.996], [1.998, 2.825, 2.996], [1.998, 4.238, 0.999]]}}, "second_layer": {"material": "GaAs0.0625P0.8125Sb0.125", "cell": "one special quasirandom structure of 32 atoms", "unstrained_a_by_Vegards_law_A": 5.533, "mean_strain_in_plane_percent": 2.11, "strain_along_growth_axis_percent": -1.01, "mean_tensile_stress_in_plane_GPa": 3.7, "mean_bond_lengths_A": {"Ga–As": 2.466, "Ga–P": 2.397, "Ga–Sb": 2.579}, "band_gap_eV": {"HSE06": 1.621, "HSE06 with spin–orbit coupling": 1.579}, "HSE06_valleys_above_conduction_edge_eV": {"L": [0.0, 0.01, 0.31, 0.28], "Γ": [0.09], "Δ": [0.15, 0.18, 0.19], "X": [0.21, 0.25, 0.17]}, "splitting_of_top_two_valence_bands_from_its_parents_under_this_strain_eV": 0.181, "small_cells_own_highest_level_above_the_valence_edge_eV": 0.06, "structure_before_relaxing": {"cell_A": [[7.99, 0.0, 0.0], [0.0, 11.3, 0.0], [0.0, 0.0, 7.727]], "symbols": ["Ga", "As", "Ga", "P", "Ga", "P", "Ga", "Sb", "Ga", "Sb", "Ga", "P", "Ga", "P", "Ga", "P", "Ga", "P", "Ga", "P", "Ga", "P", "Ga", "P", "Ga", "P", "Ga", "P", "Ga", "P", "Ga", "P"], "positions_A": [[0.0, 0.0, 0.966], [0.0, 1.412, 2.898], [1.998, 2.825, 2.898], [1.998, 4.238, 0.966], [0.0, 0.0, 4.83], [0.0, 1.412, 6.761], [1.998, 2.825, 6.761], [1.998, 4.238, 4.83], [0.0, 5.65, 0.966], [0.0, 7.062, 2.898], [1.998, 8.475, 2.898], [1.998, 9.888, 0.966], [0.0, 5.65, 4.83], [0.0, 7.062, 6.761], [1.998, 8.475, 6.761], [1.998, 9.888, 4.83], [3.995, 0.0, 0.966], [3.995, 1.412, 2.898], [5.993, 2.825, 2.898], [5.993, 4.238, 0.966], [3.995, 0.0, 4.83], [3.995, 1.412, 6.761], [5.993, 2.825, 6.761], [5.993, 4.238, 4.83], [3.995, 5.65, 0.966], [3.995, 7.062, 2.898], [5.993, 8.475, 2.898], [5.993, 9.888, 0.966], [3.995, 5.65, 4.83], [3.995, 7.062, 6.761], [5.993, 8.475, 6.761], [5.993, 9.888, 4.83]]}, "structure_after_relaxing": {"cell_A": [[7.99, 0.0, 0.0], [0.0, 11.3, 0.0], [0.0, 0.0, 7.746]], "symbols": ["Ga", "As", "Ga", "P", "Ga", "P", "Ga", "Sb", "Ga", "Sb", "Ga", "P", "Ga", "P", "Ga", "P", "Ga", "P", "Ga", "P", "Ga", "P", "Ga", "P", "Ga", "P", "Ga", "P", "Ga", "P", "Ga", "P"], "positions_A": [[-0.017, -0.073, 0.928], [-0.018, 1.392, 2.885], [2.047, 2.738, 2.776], [2.031, 4.208, 0.926], [0.003, -0.043, 4.884], [-0.021, 1.383, 6.8], [2.017, 2.669, 6.884], [2.014, 4.241, 4.859], [0.003, 5.519, 0.856], [-0.014, 7.108, 2.889], [2.129, 8.574, 2.909], [2.029, 9.917, 0.942], [-0.156, 5.636, 4.981], [-0.026, 7.095, 6.815], [2.01, 8.457, 6.779], [2.03, 9.921, 4.871], [4.018, -0.012, 0.942], [4.017, 1.385, 2.881], [5.947, 2.847, 2.899], [5.967, 4.222, 0.939], [3.998, 0.017, 4.865], [4.013, 1.387, 6.798], [5.962, 2.783, 6.786], [5.943, 4.227, 4.872], [4.005, 5.652, 0.95], [4.027, 7.121, 2.879], [5.877, 8.609, 2.885], [5.966, 9.927, 0.939], [4.113, 5.771, 4.847], [4.02, 7.112, 6.798], [5.983, 8.487, 6.804], [5.967, 9.923, 4.871]]}}, "superlattice_before_relaxing": {"cell_A": [[7.99, 0.0, 0.0], [0.0, 11.3, 0.0], [0.0, 0.0, 31.473]], "symbols": ["Ge", "Ge", "Ge", "Ge", "Ge", "Ge", "Ge", "Ge", "Ge", "Ge", "Ge", "Ge", "Ge", "Ge", "Ge", "Ge", "Ge", "Ge", "Ge", "Ge", "Ge", "Ge", "Ge", "Ge", "Ge", "Ge", "Ge", "Ge", "Ge", "Ge", "Ge", "Ge", "Ge", "Ge", "Ge", "Ge", "Ge", "Ge", "Ge", "Ge", "Ge", "Ge", "Ge", "Ge", "Ge", "Ge", "Ge", "Ge", "Ge", "Ge", "Ge", "Ge", "Ge", "Ge", "Ge", "Ge", "Ge", "Ge", "Ge", "Ge", "Ge", "Ge", "Ge", "Ge", "Ga", "As", "Ga", "P", "Ga", "P", "Ga", "Sb", "Ga", "Sb", "Ga", "P", "Ga", "P", "Ga", "P", "Ga", "P", "Ga", "P", "Ga", "P", "Ga", "P", "Ga", "P", "Ga", "P", "Ga", "P", "Ga", "P", "Ga", "As", "Ga", "P", "Ga", "P", "Ga", "Sb", "Ga", "Sb", "Ga", "P", "Ga", "P", "Ga", "P", "Ga", "P", "Ga", "P", "Ga", "P", "Ga", "P", "Ga", "P", "Ga", "P", "Ga", "P", "Ga", "P"], "positions_A": [[7.99, 0.0, 0.999], [7.99, 1.412, 2.996], [1.998, 2.825, 2.996], [1.998, 4.238, 0.999], [7.99, 0.0, 4.994], [7.99, 1.412, 6.992], [1.998, 2.825, 6.992], [1.998, 4.238, 4.994], [7.99, 0.0, 8.989], [7.99, 1.412, 10.987], [1.998, 2.825, 10.987], [1.998, 4.238, 8.989], [7.99, 0.0, 12.984], [7.99, 1.412, 14.982], [1.998, 2.825, 14.982], [1.998, 4.238, 12.984], [7.99, 5.65, 0.999], [7.99, 7.062, 2.996], [1.998, 8.475, 2.996], [1.998, 9.888, 0.999], [7.99, 5.65, 4.994], [7.99, 7.062, 6.992], [1.998, 8.475, 6.992], [1.998, 9.888, 4.994], [7.99, 5.65, 8.989], [7.99, 7.062, 10.987], [1.998, 8.475, 10.987], [1.998, 9.888, 8.989], [7.99, 5.65, 12.984], [7.99, 7.062, 14.982], [1.998, 8.475, 14.982], [1.998, 9.888, 12.984], [3.995, 0.0, 0.999], [3.995, 1.412, 2.996], [5.993, 2.825, 2.996], [5.993, 4.238, 0.999], [3.995, 0.0, 4.994], [3.995, 1.412, 6.992], [5.993, 2.825, 6.992], [5.993, 4.238, 4.994], [3.995, 0.0, 8.989], [3.995, 1.412, 10.987], [5.993, 2.825, 10.987], [5.993, 4.238, 8.989], [3.995, 0.0, 12.984], [3.995, 1.412, 14.982], [5.993, 2.825, 14.982], [5.993, 4.238, 12.984], [3.995, 5.65, 0.999], [3.995, 7.062, 2.996], [5.993, 8.475, 2.996], [5.993, 9.888, 0.999], [3.995, 5.65, 4.994], [3.995, 7.062, 6.992], [5.993, 8.475, 6.992], [5.993, 9.888, 4.994], [3.995, 5.65, 8.989], [3.995, 7.062, 10.987], [5.993, 8.475, 10.987], [5.993, 9.888, 8.989], [3.995, 5.65, 12.984], [3.995, 7.062, 14.982], [5.993, 8.475, 14.982], [5.993, 9.888, 12.984], [7.973, 11.227, 16.909], [7.972, 1.392, 18.865], [2.047, 2.738, 18.756], [2.031, 4.208, 16.907], [0.003, 11.257, 20.865], [7.969, 1.383, 22.781], [2.017, 2.669, 22.864], [2.014, 4.241, 20.84], [0.003, 5.519, 16.837], [7.976, 7.108, 18.87], [2.129, 8.574, 18.889], [2.029, 9.917, 16.923], [7.834, 5.636, 20.961], [7.964, 7.095, 22.796], [2.01, 8.457, 22.76], [2.03, 9.921, 20.852], [4.018, 11.288, 16.923], [4.017, 1.385, 18.862], [5.947, 2.847, 18.879], [5.967, 4.222, 16.92], [3.998, 0.017, 20.845], [4.013, 1.387, 22.778], [5.962, 2.783, 22.766], [5.943, 4.227, 20.853], [4.005, 5.652, 16.931], [4.027, 7.121, 18.86], [5.877, 8.609, 18.865], [5.966, 9.927, 16.919], [4.113, 5.771, 20.828], [4.02, 7.112, 22.779], [5.983, 8.487, 22.784], [5.967, 9.923, 20.852], [7.973, 11.227, 24.655], [7.972, 1.392, 26.612], [2.047, 2.738, 26.502], [2.031, 4.208, 24.653], [0.003, 11.257, 28.611], [7.969, 1.383, 30.527], [2.017, 2.669, 30.61], [2.014, 4.241, 28.586], [0.003, 5.519, 24.583], [7.976, 7.108, 26.616], [2.129, 8.574, 26.635], [2.029, 9.917, 24.669], [7.834, 5.636, 28.707], [7.964, 7.095, 30.542], [2.01, 8.457, 30.506], [2.03, 9.921, 28.598], [4.018, 11.288, 24.669], [4.017, 1.385, 26.608], [5.947, 2.847, 26.625], [5.967, 4.222, 24.666], [3.998, 0.017, 28.591], [4.013, 1.387, 30.524], [5.962, 2.783, 30.512], [5.943, 4.227, 28.599], [4.005, 5.652, 24.677], [4.027, 7.121, 26.606], [5.877, 8.609, 26.611], [5.966, 9.927, 24.666], [4.113, 5.771, 28.574], [4.02, 7.112, 30.525], [5.983, 8.487, 30.53], [5.967, 9.923, 28.598]]}, "superlattice_after_relaxing": {"cell_A": [[7.99, 0.0, 0.0], [0.0, 11.3, 0.0], [0.0, 0.0, 31.473]], "symbols": ["Ge", "Ge", "Ge", "Ge", "Ge", "Ge", "Ge", "Ge", "Ge", "Ge", "Ge", "Ge", "Ge", "Ge", "Ge", "Ge", "Ge", "Ge", "Ge", "Ge", "Ge", "Ge", "Ge", "Ge", "Ge", "Ge", "Ge", "Ge", "Ge", "Ge", "Ge", "Ge", "Ge", "Ge", "Ge", "Ge", "Ge", "Ge", "Ge", "Ge", "Ge", "Ge", "Ge", "Ge", "Ge", "Ge", "Ge", "Ge", "Ge", "Ge", "Ge", "Ge", "Ge", "Ge", "Ge", "Ge", "Ge", "Ge", "Ge", "Ge", "Ge", "Ge", "Ge", "Ge", "Ga", "As", "Ga", "P", "Ga", "P", "Ga", "Sb", "Ga", "Sb", "Ga", "P", "Ga", "P", "Ga", "P", "Ga", "P", "Ga", "P", "Ga", "P", "Ga", "P", "Ga", "P", "Ga", "P", "Ga", "P", "Ga", "P", "Ga", "As", "Ga", "P", "Ga", "P", "Ga", "Sb", "Ga", "Sb", "Ga", "P", "Ga", "P", "Ga", "P", "Ga", "P", "Ga", "P", "Ga", "P", "Ga", "P", "Ga", "P", "Ga", "P", "Ga", "P", "Ga", "P"], "positions_A": [[7.978, 0.036, 1.003], [7.995, 1.517, 2.968], [1.999, 2.943, 3.028], [1.99, 4.259, 0.978], [7.991, 0.088, 4.967], [7.992, 1.494, 6.976], [2.002, 2.905, 7.01], [2.001, 4.323, 5.028], [7.993, 0.084, 8.978], [7.994, 1.494, 10.976], [2.002, 2.908, 10.997], [2.002, 4.319, 9.0], [7.992, 0.102, 12.984], [7.999, 1.444, 15.025], [2.012, 2.871, 14.937], [1.995, 4.341, 12.981], [7.988, 5.711, 1.001], [7.995, 7.148, 2.987], [1.996, 8.573, 2.986], [1.99, 9.906, 0.935], [7.993, 5.732, 4.983], [7.992, 7.148, 6.976], [2.0, 8.563, 6.996], [2.0, 9.973, 4.991], [7.994, 5.732, 8.967], [7.993, 7.151, 10.952], [2.0, 8.562, 11.009], [2.002, 9.973, 9.002], [7.994, 5.767, 12.948], [7.998, 7.069, 15.009], [2.004, 8.518, 15.024], [1.995, 9.972, 13.026], [4.004, 0.015, 1.011], [3.991, 1.513, 2.967], [5.991, 2.932, 2.984], [5.998, 4.271, 0.933], [3.998, 0.089, 4.969], [3.999, 1.493, 6.977], [5.994, 2.909, 6.997], [5.993, 4.321, 4.996], [4.0, 0.086, 8.978], [4.0, 1.49, 10.981], [5.996, 2.911, 11.012], [5.995, 4.319, 9.002], [4.001, 0.081, 12.98], [3.992, 1.447, 14.995], [5.984, 2.861, 14.991], [6.001, 4.338, 13.016], [3.995, 5.696, 0.955], [3.99, 7.146, 2.954], [5.994, 8.557, 3.004], [5.998, 9.91, 0.98], [3.995, 5.737, 4.97], [3.999, 7.149, 6.975], [5.995, 8.564, 6.999], [5.993, 9.97, 4.997], [3.998, 5.736, 8.979], [4.0, 7.149, 10.981], [5.998, 8.562, 11.003], [5.995, 9.973, 9.001], [3.998, 5.752, 12.987], [3.994, 7.086, 15.037], [5.993, 8.504, 15.001], [6.003, 9.968, 13.016], [7.983, 11.183, 16.908], [7.966, 1.3, 18.894], [2.047, 2.622, 18.726], [2.034, 4.149, 16.908], [0.001, 11.176, 20.885], [7.967, 1.308, 22.792], [2.012, 2.6, 22.846], [2.012, 4.163, 20.802], [0.004, 5.438, 16.827], [7.97, 7.031, 18.865], [2.131, 8.482, 18.908], [2.033, 9.873, 16.973], [7.833, 5.563, 20.965], [7.964, 7.016, 22.807], [2.008, 8.378, 22.76], [2.026, 9.841, 20.86], [4.005, 11.266, 16.921], [4.021, 1.293, 18.898], [5.945, 2.748, 18.896], [5.965, 4.164, 16.968], [3.996, -0.068, 20.871], [4.009, 1.314, 22.792], [5.96, 2.708, 22.765], [5.944, 4.15, 20.855], [4.002, 5.596, 16.972], [4.031, 7.043, 18.902], [5.872, 8.534, 18.86], [5.96, 9.884, 16.919], [4.113, 5.692, 20.852], [4.017, 7.033, 22.795], [5.982, 8.406, 22.781], [5.966, 9.843, 20.852], [7.971, 11.152, 24.664], [7.97, 1.317, 26.62], [2.044, 2.662, 26.495], [2.026, 4.134, 24.643], [-0.0, 11.155, 28.604], [7.965, 1.32, 30.5], [2.002, 2.604, 30.659], [2.019, 4.145, 28.598], [-0.0, 5.447, 24.601], [7.975, 7.022, 26.654], [2.129, 8.493, 26.614], [2.024, 9.839, 24.658], [7.833, 5.524, 28.744], [7.959, 7.053, 30.531], [2.002, 8.405, 30.467], [2.033, 9.843, 28.557], [4.012, 11.21, 24.677], [4.013, 1.312, 26.613], [5.944, 2.768, 26.604], [5.965, 4.148, 24.657], [3.994, -0.064, 28.593], [4.011, 1.326, 30.531], [5.972, 2.735, 30.501], [5.936, 4.135, 28.566], [4.001, 5.573, 24.682], [4.023, 7.038, 26.606], [5.873, 8.525, 26.592], [5.964, 9.849, 24.655], [4.112, 5.677, 28.568], [4.021, 7.067, 30.485], [5.986, 8.45, 30.508], [5.958, 9.845, 28.562]]}, "run_times": ["r²SCAN+rVV10 relaxation of a strained layer in VASP, 2 runs (4 to 32 atoms): 65 to 2,616 s each on 16 vCPUs (AMD EPYC, Intel Xeon).", "r²SCAN and HSE06 levels of a strained layer in VASP, 2 runs (4 to 32 atoms): 246 to 2,440 s each on 16 vCPUs (AMD EPYC, Intel Xeon).", "r²SCAN levels of a strained layer, without and with spin–orbit coupling, in VASP, 2 runs (4 to 32 atoms): 62 to 732 s each on 16 vCPUs (AMD EPYC, Intel Xeon).", "r²SCAN relaxation of the superlattice in VASP (128 atoms): 2,863 s on 60 vCPUs (AMD EPYC)."]}